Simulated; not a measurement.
{"material": "Al0.83Sc0.17N with Y on 2.08% of the cation sites, stress-free", "series": ["Wurtzites with 1 Y on cation sites, in a cell of 48 formula units, stress-free: the host changes", "Al0.83Sc0.17N with 1 X on cation sites, in a cell of 48 formula units, stress-free: the element X changes", "Al0.83Sc0.17N with n Y on cation sites, in a cell of 48 formula units, stress-free: the number n changes"], "method": "Plane-wave PAW DFT in our DFT code, with static nuclei, in a neutral periodic cell of 48 formula units, Al39Sc8YN48. Structures were searched with the learned potential PET-MAD, which also proposed the steps, and relaxed on r²SCAN+rVV10's forces at the k-point (¼, ¼, ¼). Values in r²SCAN, PBEsol and LDA are each relaxed again in that functional, on its own lattice, and HSE06's are single points on the r²SCAN+rVV10 structures. Energies, gaps and charges are taken on four k-points that include Γ, after a search for lower electronic states, which also tries spin in the main method, and in the others if the gap is narrow. A gap is between the last filled and the first empty level there, a defect's included. The smooth cutoff is centred at 570 eV, or 510 eV in HSE06. The cell's size and c/a are free, and it keeps its hexagonal shape. The cations are in one fixed quasi-random arrangement. Coordinations are Hoppe's effective ones, with their weighted bond lengths. The dopants' and vacancies' sites aren't searched again in the reversed state, so it can differ in energy. Uniform reversal is a climbing elastic band on which the columns of atoms along c are held in step. The atoms are otherwise free. A barrier is its top over the starting state. That top wasn't tested for a second unstable direction, so a lower way may lie beside it. The polarisation is half the charge that a reversal moves along c, by Berry phases. Those phases, and the images' and the reversed state's energies, are at (¼, ¼, ¼). The steepest slope is the field along c at which the band's own path would run downhill throughout. Nothing is relaxed in a field, so it only estimates the intrinsic coercive field. Real films switch by nuclei and moving walls, at lower fields. The free path holds no atoms, and its barrier depends on the cell's size. It was searched with PET-MAD, on which its way between the saddles rests. The other methods have only the saddle that is highest in the main one.", "known_errors": ["The checks against measurements give mean differences, for r²SCAN+rVV10 unless another method is named. Our marks were set beforehand. A value's is in brackets, and changes between compositions or stresses have to be within 50% of their size, with 80% going the right way.", "The polarisation, against the remanent one of AlScN, AlBN, AlYN, AlGdN, GaScN and ZnMgO films: 7% off on 15 values (mark 10%); the changes are 37% off; 6 of 6 go the right way. This met our marks.", "The steepest slope of a uniform reversal's energy against its polarisation, in stress-free cells, against alloy films' coercive fields: 4.0 times as large on 9 values (mark 50%). This missed our marks. In clamped AlScN it's 6 times. Films switch by nuclei and moving walls.", "That slope's relative changes, against those of coercive fields: the changes are 39% off; 12 of 14 go the right way. This met our marks.", "Barriers have no measured values. Other dopants weren't checked, nor the effects of vacancies.", "VASP's r²SCAN+rVV10 differs by 1% on 6 barriers (of 228 meV per formula unit on average).", "In undoped crystals, on 24 barriers (of 409 meV per formula unit on average), the differences from the RPA are 3% for r²SCAN+rVV10, 4% for r²SCAN, 8% for PBEsol, 4% for LDA and 2% for HSE06.", "The free path is searched twice, the second time harder, and the lower sound one is kept. ", "Our DFT code warns that the Berry phases' mesh is coarse, but 2×2×4 k-points changed 7 polarisations by 0.2% at most.", "Another quasi-random arrangement of the dopants changed 12 uniform barriers by 4% on average, and 19 meV per formula unit at most."], "starting_state": {"r²SCAN+rVV10": {"a_A": 3.192, "c_A": 5.022, "c_over_a": 1.573, "mean_u": 0.3867, "least_and_most_buckling_of_a_column_A": [0.36, 0.64], "volume_per_cation_site_A3": 22.16, "by_element": {"Al": {"coordination": 4.0, "bond_A": 1.901, "bader_charge_e": 2.5}, "Y": {"coordination": 4.0, "bond_A": 2.169, "bader_charge_e": 1.95}, "Sc": {"coordination": 4.0, "bond_A": 2.063, "bader_charge_e": 1.88}, "N": {"coordination": 3.8, "bond_A": 1.92, "bader_charge_e": -2.38}}}, "gap_eV": {"r²SCAN+rVV10": 4.21, "HSE06": 5.06}}, "uniform_reversal": {"by the layered hexagonal structure": {"motion": "Each buckled layer flattens, and buckles the other way.", "barrier_meV_per_formula_unit": {"r²SCAN+rVV10": 151.8, "r²SCAN": 161.1, "PBEsol": 116.9, "LDA": 112.7, "HSE06": 148.6}, "polarisation_uC_per_cm2": {"r²SCAN+rVV10": 122.7, "r²SCAN": 122.7, "PBEsol": 121.4, "LDA": 123.0}, "steepest_slope_as_a_field_there_and_back_MV_per_cm": {"r²SCAN+rVV10": [20.9, 21.1], "r²SCAN": [22.0, 22.3], "PBEsol": [17.0, 17.1], "LDA": [16.8, 17.1]}, "reversed_state's_energy_meV_per_formula_unit": {"r²SCAN+rVV10": 1.5, "r²SCAN": 1.4, "PBEsol": 1.2, "LDA": 1.3}, "r²SCAN+rVV10": {"anions'_mean_travel_against_the_cations_A": 1.138, "effective_charge_of_an_anion_over_that_travel_e": -2.98, "images": {"charge_switched_uC_per_cm2": [0.0, 7.8, 19.2, 35.9, 59.4, 90.6, 126.2, 155.7, 186.5, 209.9, 226.3, 237.5, 245.4], "energy_meV_per_formula_unit": [0.0, 10.6, 41.3, 87.7, 132.5, 150.6, 146.6, 151.6, 133.7, 89.0, 42.9, 12.2, 1.5], "largest_force_left_eV_per_A": 0.05}}, "top": {"r²SCAN+rVV10": {"a_A": 3.353, "c_A": 4.328, "c_over_a": 1.291, "mean_u": 0.5282, "least_and_most_buckling_of_a_column_A": [-0.14, -0.09], "volume_per_cation_site_A3": 21.07, "by_element": {"Al": {"coordination": 4.3, "bond_A": 1.945, "bader_charge_e": 2.51}, "Y": {"coordination": 4.7, "bond_A": 2.179, "bader_charge_e": 1.95}, "Sc": {"coordination": 4.7, "bond_A": 2.09, "bader_charge_e": 1.88}, "N": {"coordination": 4.3, "bond_A": 1.966, "bader_charge_e": -2.4}}}, "gap_eV": {"r²SCAN+rVV10": 2.64, "HSE06": 3.51}}}}, "lowest_free_path_found": {"search": "PET-MAD relaxed 10 paths, towards 1 reversed state. The one that was kept, by its r²SCAN+rVV10 top, began as the route by the layered hexagonal structure, taken by single columns. It has 20 high summits in PET-MAD, of which r²SCAN+rVV10 refined 1.", "barrier_meV_per_formula_unit": {"r²SCAN+rVV10": 76.8, "r²SCAN": 73.9, "PBEsol": 73.0, "LDA": 75.8, "HSE06": 73.3}, "r²SCAN+rVV10": {"barrier_eV_per_cell": 3.69, "barrier_over_the_lowest_uniform_one": 0.51, "columns_at_the_top": {"under a fifth of the way": 14, "on their way": 1, "over four fifths of the way": 9}}, "top": {"r²SCAN+rVV10": {"a_A": 3.207, "c_A": 5.05, "c_over_a": 1.575, "mean_u": 0.4738, "least_and_most_buckling_of_a_column_A": [-0.64, 0.63], "volume_per_cation_site_A3": 22.49, "by_element": {"Al": {"coordination": 3.9, "bond_A": 1.897, "bader_charge_e": 2.5}, "Y": {"coordination": 3.8, "bond_A": 2.178, "bader_charge_e": 1.97}, "Sc": {"coordination": 3.9, "bond_A": 2.06, "bader_charge_e": 1.88}, "N": {"coordination": 3.8, "bond_A": 1.915, "bader_charge_e": -2.38}}}, "gap_eV": {"r²SCAN+rVV10": 3.79, "HSE06": 4.52}}}, "changes": {"from": "AlN with Sc on 16.7% of the cation sites, stress-free", "the barrier to uniform reversal by the layered hexagonal structure, in meV per formula unit": {"r²SCAN+rVV10": 2.4, "r²SCAN": 2.4, "PBEsol": 0.9, "LDA": 1.0, "HSE06": 1.7, "methods_agree_on_the_sign": "too close to tell"}, "the barrier on the lowest free path found, in meV per formula unit": {"r²SCAN+rVV10": 0.0, "r²SCAN": -0.1, "PBEsol": -0.8, "LDA": -0.6, "HSE06": -0.4, "methods_agree_on_the_sign": "too close to tell"}, "the polarisation that reverses by the layered hexagonal structure, in μC/cm²": {"r²SCAN+rVV10": -0.7, "r²SCAN": -0.8, "PBEsol": -0.9, "LDA": -0.8, "methods_agree_on_the_sign": "yes"}}, "r²SCAN+rVV10_structure_at_the_top_by_the_layered_hexagonal_structure": {"cell_A": [[10.058, 0.0, 0.0], [0.0, 11.614, 0.0], [0.0, 0.0, 8.657]], "fractional_positions": {"Al": "0.0005 0.0014 0.9643; 0.1642 0.2454 0.9635; 0.9996 0.1641 0.2132; 0.1671 0.4042 0.2085; 0.9973 0.0022 0.4644; 0.1628 0.2462 0.4652; 0.9995 0.1654 0.7158; 0.1613 0.4077 0.7192; 0.0003 0.4953 0.9528; 0.1652 0.7567 0.9557; 0.1671 0.9270 0.2096; 0.9993 0.4932 0.4756; 0.1643 0.7578 0.4723; 0.9986 0.6663 0.7126; 0.1603 0.9228 0.7184; 0.3311 0.0013 0.9596; 0.5010 0.2475 0.9678; 0.3330 0.1681 0.2092; 0.4984 0.4100 0.2091; 0.5022 0.2478 0.4614; 0.3325 0.1673 0.7196; 0.3290 0.4947 0.9626; 0.5014 0.7532 0.9584; 0.4979 0.9238 0.2127; 0.5040 0.7552 0.4700; 0.5046 0.9206 0.7158; 0.8341 0.2499 0.9563; 0.6672 0.1665 0.2182; 0.6701 0.0008 0.4628; 0.8339 0.2456 0.4724; 0.6672 0.1644 0.7109; 0.8338 0.4163 0.7122; 0.6694 0.5013 0.9653; 0.8346 0.7521 0.9514; 0.8358 0.9234 0.2182; 0.6680 0.4986 0.4637; 0.8322 0.7554 0.4772; 0.6711 0.6689 0.7124; 0.8360 0.9208 0.7111", "Y": "0.0013 0.6665 0.2173", "Sc": "0.3329 0.0025 0.4708; 0.5058 0.4111 0.7226; 0.3347 0.6693 0.2146; 0.3290 0.4917 0.4657; 0.3322 0.6697 0.7173; 0.6695 0.0013 0.9692; 0.8334 0.4067 0.2182; 0.6646 0.6721 0.2181", "N": "0.0014 0.0030 0.2267; 0.1659 0.2426 0.2249; 0.0001 0.1646 0.4818; 0.1537 0.4046 0.4858; 0.9972 0.0035 0.7318; 0.1644 0.2438 0.7332; 0.9968 0.1666 0.9767; 0.1629 0.4111 0.9727; 0.0120 0.4819 0.2355; 0.1748 0.7712 0.2313; 0.0011 0.6643 0.4912; 0.1535 0.9181 0.4843; 0.9998 0.4968 0.7242; 0.1551 0.7602 0.7284; 0.9991 0.6643 0.9595; 0.1658 0.9215 0.9740; 0.3333 0.0059 0.2231; 0.4997 0.2458 0.2250; 0.3330 0.1801 0.4822; 0.5122 0.4091 0.4758; 0.3324 0.0004 0.7319; 0.5018 0.2350 0.7339; 0.3328 0.1673 0.9763; 0.5005 0.4154 0.9799; 0.3301 0.4837 0.2207; 0.4991 0.7665 0.2316; 0.3333 0.6764 0.4781; 0.5122 0.9163 0.4829; 0.3218 0.4913 0.7337; 0.5127 0.7577 0.7285; 0.3324 0.6667 0.9735; 0.4893 0.9148 0.9762; 0.6661 0.0028 0.2313; 0.8345 0.2336 0.2361; 0.6658 0.1654 0.4779; 0.8309 0.4141 0.4848; 0.6709 0.0015 0.7246; 0.8326 0.2486 0.7229; 0.6696 0.1783 0.9815; 0.8353 0.4145 0.9703; 0.6555 0.4946 0.2263; 0.8268 0.7682 0.2410; 0.6664 0.6650 0.4847; 0.8348 0.9222 0.4804; 0.6792 0.5070 0.7333; 0.8340 0.7549 0.7188; 0.6692 0.6701 0.9704; 0.8461 0.9112 0.9794"}}, "run_times": ["one route's r²SCAN+rVV10 relaxations and elastic bands in our DFT code, with starts and steps from PET-MAD (96 atoms): 635 s on 8 vCPUs (AMD EPYC).", "a search for paths with PET-MAD, and its r²SCAN+rVV10 saddles in our DFT code, 2 runs (96 atoms): 3,465 to 5,681 s each on 16 vCPUs (AMD EPYC).", "r²SCAN+rVV10 single points in our DFT code, with a search for lower electronic states and Bader charges (96 atoms): 351 s on 16 vCPUs (AMD EPYC).", "the phases, bands and saddle relaxed again in r²SCAN, in our DFT code, with steps from PET-MAD (96 atoms): 550 s on 8 vCPUs (AMD EPYC).", "r²SCAN single points in our DFT code, with a search for lower electronic states (96 atoms): 154 s on 16 vCPUs (AMD EPYC).", "the phases, bands and saddle relaxed again in PBEsol, in our DFT code, with steps from PET-MAD (96 atoms): 408 s on 8 vCPUs (AMD EPYC).", "PBEsol single points in our DFT code, with a search for lower electronic states (96 atoms): 45 s on 16 vCPUs (Intel Xeon).", "the phases, bands and saddle relaxed again in LDA, in our DFT code, with steps from PET-MAD (96 atoms): 307 s on 8 vCPUs (AMD EPYC).", "LDA single points in our DFT code, with a search for lower electronic states (96 atoms): 40 s on 16 vCPUs (AMD EPYC).", "HSE06 single points in our DFT code, with a search for lower electronic states (96 atoms): 33 s on one H200.", "r²SCAN+rVV10 single points in our DFT code, with a search for lower electronic states and Berry phases (96 atoms): 249 s on 16 vCPUs (AMD EPYC).", "r²SCAN single points in our DFT code, with a search for lower electronic states and Berry phases (96 atoms): 188 s on 16 vCPUs (AMD EPYC).", "PBEsol single points in our DFT code, with a search for lower electronic states and Berry phases (96 atoms): 75 s on 16 vCPUs (AMD EPYC).", "LDA single points in our DFT code, with a search for lower electronic states and Berry phases (96 atoms): 63 s on 16 vCPUs (AMD EPYC)."]}